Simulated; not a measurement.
{"formula": "C14H12Br2N2Pb", "space_group": "C2/c", "property": "surface energy and band edges", "of": {"face": "(2 0 -1)", "termination": "Br (out of HBr), with H at 2.00 Å, H at 2.16 Å, H (out of HBr) at 2.61 Å, PbC14N2H6 at 2.93 Å, HBr at 3.30 Å, H at 3.71 Å, H at 3.86 Å, H at 5.34 Å, H at 5.49 Å, HBr at 5.90 Å and PbC14N2H6 at 6.26 Å beneath it as cut"}, "method": {"name": "r²SCAN+rVV10 on a slab, with HSE06 for the band edges that are marked so", "program": "dft", "known_error": "In our tests on ten faces, ionisation energies were on average 0.4 eV off in HSE06 and 0.8 in r²SCAN, and up to 1.1 and 1.7 too low (MgO), and seven faces' affinities 0.3 and 0.4 eV off on average, and up to 0.9 and 1.2; the surface energy is untested."}, "notes": ["Layers, chains or molecules can stay where the learned potential left them, with forces under the limit, so the outer atoms' moves are unsure.", "The cut isn't flat, but goes round some atoms.", "The cut breaks 1.8 Pb–Br (3.23 Å) bonds per nm², besides 1.8 H–Br (2.72 Å) contacts, for the two new faces together.", "The slab is bare and stoichiometric. A learned potential (PET-OMat) chose its cut and starting positions, from which r²SCAN+rVV10 relaxed it, with its middle held. A reconstruction may have been missed.", "The remaining notes are on the crystal's structure and ground state.", "Without spin–orbit coupling, the gap in r²SCAN+rVV10 of a halide of Tl or Pb is typically about 10% too narrow."], "caution": "Some of these results are doubtful; see the notes after them.", "values": {"surface_energy_J_per_m2": 0.18, "ionisation_energy_eV": 6.34, "electron_affinity_eV": 3.9, "ionisation_energy_hse06_eV": 6.74, "electron_affinity_hse06_eV": 3.59, "gap_at_face_eV": 2.44, "tensile_surface_stress_averaged_over_directions_N_per_m": 0.1, "outer_atoms_move_out_from_slab_middle_A": {"Br": -1.0}}, "structure": {"cell": {"a": 18.431, "b": 11.809, "c": 7.31, "beta": 111.96}, "sites": [["N", "8f", 0.0743, 0.2886, 0.3972], ["H", "8f", 0.0653, 0.3234, 0.8829], ["H", "8f", 0.1588, 0.137, 0.7072], ["H", "8f", 0.178, 0.4288, 0.1065], ["H", "8f", 0.1772, 0.12, 0.4886], ["H", "8f", 0.2426, 0.3864, 0.7334], ["H", "8f", 0.2464, 0.191, 0.694], ["Pb", "4e", 0, 0.1024, 0.25], ["C", "8f", 0.036, 0.4024, 0.8228], ["C", "8f", 0.0383, 0.3883, 0.3268], ["C", "8f", 0.0743, 0.4937, 0.3995], ["C", "8f", 0.1455, 0.2887, 0.5381], ["C", "8f", 0.1492, 0.4916, 0.5489], ["C", "8f", 0.1842, 0.1779, 0.6105], ["C", "8f", 0.1846, 0.3901, 0.6186], ["Br", "8f", 0.0997, 0.106, 0.009]], "relaxed_in": "r²SCAN+rVV10", "starting_structure": "a measured one from the Crystallography Open Database", "slab": {"atoms": 186, "thickness_A": 20.0, "surface_cell": {"a": 11.08, "b": 11.08, "gamma": 115.6}}}, "ground_state": {"method": "r²SCAN+rVV10", "program": "dft", "energy_above_hull_meV_per_atom": 142, "magnetic_order": "none"}, "notes_on_the_results": {"notes": ["Relaxing moves H atoms by up to 1.6 Å, so the values are of a face that has rearranged, and may no longer end as it was cut.", "Hydrogen atoms well under the face turn as it relaxes, so a thicker slab may have a lower surface energy, and a thinner slab gives 0.19 J/m².", "The values leave out spin–orbit coupling, which takes the crystal's gap from 2.44 to 2.38 eV, and can move both band edges.", "Another cut of this face, which the learned potential puts about as low or lower, wasn't calculated to the end or failed a check."]}, "run_times": {"this_property": ["The learned potential PET-OMat, first guess at the structure, which DFT may not use (62 atoms): 24 s on 4 vCPUs (Intel Xeon).", "The learned potential PET-OMat, screening and relaxations of candidate slabs, 4 runs: from 5.5 min (at most 128 atoms, 1 face) to 28 min (at most 200 atoms, 7 faces) on 16 vCPUs, summing to 59 min.", "r²SCAN+rVV10 relaxation in a fixed cell, 5 runs (cell with vacuum): from 66 s (124 atoms, 6 k-points, 11 steps) to 3.0 min (186 atoms, 4 k-points, 16 steps) on 16 vCPUs (AMD EPYC), summing to 9.8 min.", "r²SCAN+rVV10 single point, 9 runs: from 6 s (62 atoms, 18 k-points) to 31 s (186 atoms, 4 k-points, cell with vacuum) on 16 vCPUs, summing to 2.9 min.", "r²SCAN+rVV10 single point with band energies, 3 runs: from 7 s (62 atoms, 12 k-points, bands at 1 k-point) to 84 s (186 atoms, 4 k-points, bands at 14 k-points, cell with vacuum) on 16 vCPUs (AMD EPYC), summing to 99 s.", "HSE06 single point (62 atoms, 12 k-points): 19 s on 32 vCPUs (AMD EPYC).", "HSE06 single point (124 atoms, 4 k-points, cell with vacuum): 2.8 min on 16 vCPUs (AMD EPYC).", "Together these used 21 vCPU-hours.", "These runs were for 4 cuts of its faces together."]}}